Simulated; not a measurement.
{"formula": "ZnSe2O5", "space_group": "Pbcn", "property": "band gap under pressure", "method": {"name": "r²SCAN, from cells of slightly less and more volume with the shape and atoms relaxed, at 0 K", "program": "dft", "known_error": "In our tests of r²SCAN on nine mostly stiff crystals without moments, the gap's dE/d ln V was on average 1.0 eV from the measured one and its dE/dP 7 meV per GPa, though a soft crystal's error per GPa can be many times that."}, "notes": ["The remaining notes are on the crystal's structure and ground state.", "The gap in r²SCAN is typically 20 to 30% too narrow, by our tests."], "caution": "Some of these results are doubtful; see the notes after them.", "structure": {"cell": {"a": 6.801, "b": 10.436, "c": 6.055}, "sites": [["Zn", "4c", 0, 0.0597, 0.25], ["Se", "8d", 0.1319, 0.3453, 0.0296], ["O", "4c", 0, 0.4309, 0.25], ["O", "8d", 0.1579, 0.0668, 0.5448], ["O", "8d", 0.1951, 0.2097, 0.1569]], "relaxed_in": "r²SCAN", "starting_structure": "a calculated one from the Materials Project"}, "values": {"gap_slope_with_pressure_meV_per_GPa": 6.7, "gap_slope_with_log_volume_eV": -0.46, "least_direct_gap_slope_with_log_volume_eV": -0.46, "hydrostatic_bulk_modulus_GPa": 69.0}, "ground_state": {"method": "r²SCAN", "program": "dft", "energy_above_hull_meV_per_atom": 0, "band_gap_eV": 3.51, "magnetic_order": "none"}, "notes_on_the_results": {"notes": ["With 2% less and more volume (steps of 0.02 in ln V), and the shape and atoms relaxed, the pressure changes by +1.45 and −1.31 GPa, which is a bulk modulus of 69.0 GPa. Each 1% of volume changes a by 0.28%, b by 0.21% and c by 0.51%.", "The r²SCAN gap changes by +9 meV when squeezed and by −10 meV when stretched, so dE/d ln V is −0.46 eV and dE/dP is 6.7 meV per GPa.", "The gap stays direct, so the least direct gap has nearly the same slope.", "A slope of under 1 eV in the volume is within the method's error, so even its sign is unsure."]}, "run_times": {"this_property": ["r²SCAN relaxation in a fixed cell, 6 runs (32 atoms, 90 k-points): from 19 s (1 step) to 48 s (6 steps) on 16 vCPUs (AMD EPYC), summing to 3.4 min.", "r²SCAN single point with band energies, 3 runs (32 atoms, 24 k-points, bands at 28 k-points): 8 to 13 s each on 16 vCPUs (AMD EPYC), summing to 33 s.", "Together these used 63 vCPU-minutes."]}}